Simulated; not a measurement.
{"formula": "Sc3RuRh2", "space_group": "P4/mmm", "property": "optical response and colour of a metal", "method": {"name": "r²SCAN", "program": "dft", "known_error": "In our tests on 21 metals, its reflectance near 633 nm missed the measured one by 4 percentage points in the median, but by 19 to 28 in copper, TiN and AuAl₂, and in an earlier test by 38 in VN."}, "notes": ["The spectrum is that of independent particles, without local fields or spin–orbit coupling. The free electrons' damping isn't calculated, but taken as 0.1 eV. The transitions between bands are smeared by 0.1 eV, and their lifetimes, which would smooth peaks and dips, are left out.", "A reflectance is a flat surface's at normal incidence, and the colour is that of its mirror reflection in daylight. They and ε are means over polarisations. The film is free-standing and has that mean ε, and the sunlight is AM1.5G. The sphere is far smaller than the wavelength, and a value for a range is a mean over photon energy. The dip is the lowest clear local minimum from 390 to 750 nm, and its place is only rough.", "The lowest plasmon is taken as the first energy at which ε₁ rises through zero with an ε₂ under 2, or under 5 if that zero is sharp. The strongest peak of energy loss can lie far higher. Over 8 eV ε₁ often grazes zero, so the plasmon can be many eV wide, and another zero could have counted. Its energy hasn't been tested against measurement."], "values": {"unscreened_plasma_energy_of_free_electrons_eV": 5.14, "polarisation_of_plasmon_and_onset": "none, as they are those of the mean ε", "lowest_plasmon_eV": 10.9, "interband_onset_eV": null, "reflectance_percent": {"450 nm": 36, "550 nm": 39, "633 nm": 54, "650 nm": 56}, "permittivity_at_633_nm": {"ε1": -4.4, "ε2": 11}, "dip_in_reflectance": {"wavelength_nm": 480, "reflectance_percent": 35}, "interband_ε2": {"0.5 eV": 80, "0.75 eV": 49, "1 eV": 34, "1.25 eV": 23, "1.5 eV": 17, "2 eV": 10, "3 eV": 10, "5 eV": 14}, "plasmonic_quality_−ε1/ε2_at_633_nm": 0.4, "colour_CIELAB": {"L*": 71, "a*": 10, "b*": 8, "C*": 13}, "sunlight_absorbed_by_an_opaque_piece_percent": 41, "daylight_through_a_10_nm_film_percent": 43, "width_of_hyperbolic_range_eV": 0.0, "absorption_of_a_small_sphere_in_water_um2_per_um3": {"400 to 700 nm": 19, "700 to 1350 nm": 5.9}, "mean_interband_ε2_from_800_to_2500_nm": 37}, "structure": {"cell": {"a": 3.205, "c": 9.596}, "sites": [["Sc", "1a", 0, 0, 0], ["Sc", "2g", 0, 0, 0.3376], ["Ru", "1d", 0.5, 0.5, 0.5], ["Rh", "2h", 0.5, 0.5, 0.165]], "relaxed_in": "r²SCAN", "starting_structure": "a calculated one from the Alexandria database"}, "ground_state": {"method": "r²SCAN", "program": "dft", "energy_above_hull_meV_per_atom": 1, "magnetic_order": "none"}, "notes_on_the_results": {"notes": ["The free electrons' plasma energy is 5.14 eV (5.1 across c and 5.2 along c). The mean ε₁ first rises through zero at 2.23 eV, but with an ε₂ of 8.7 that is too damped to count as a plasmon. The lowest zero that is sharp, or has little loss, is the plasmon at 10.90 eV.", "Up to 8 eV, the mean ε₂ of the transitions between bands has a local peak of 20 at 4.4 eV. It is already over 1 at 0.3 eV, the lowest energy that is looked at, so no onset is given. A clear window, in which it stays under 1 just above the plasmon, is looked for only where the plasmon lies under 5 eV.", "At 633 nm, depending on the polarisation, it reflects 52% across c and 59% along c, a contrast of 7 points.", "Between 0.5 and 5 eV, a small sphere of it in water absorbs with its most prominent peak at 2.16 eV, where its cross-section for each volume is 25 μm² per μm³ and ε is −1.6 + 7.1i for the polarisation that absorbs most. By 5 eV that cross-section has risen further, to 36. The sphere's plasmon needs ε₁ near −3.5 and a small ε₂.", "From 4.35 eV to 4.46 eV, ε₁ is negative for one polarisation and positive for another. But to count as hyperbolic it has to be larger in size than ε₂ in both, and no such range is 0.05 eV wide. Within that stretch it comes nearest at 4.42 eV, where ε is 0.89 + 20i across c and −0.92 + 20i along c."]}, "run_times": {"this_property": ["r²SCAN single point with independent-particle optics (6 atoms, 588 k-points, 60 empty bands): 15 min on 4 vCPUs (AMD EPYC)."]}}